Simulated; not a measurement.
{"formula": "MgS", "space_group": "R3m", "property": "quasiparticle band gap", "method": {"name": "G₀W₀ from r²SCAN, without phonons or spin–orbit coupling", "program": "dft", "known_error": "In our tests on 44 semiconductors without heavy atoms, none an oxide, G₀W₀ from r²SCAN missed the measured band gap by 0.15 eV on average, and was more often too wide."}, "notes": ["Excitons absorb light below this gap: by some tens of meV in a covalent semiconductor, by up to several tenths of an eV in an oxide, and by 1 to 4 eV where molecular ions or separate groups, such as NO₂⁻ or VO₄³⁻, hold them.", "The DFT code gives the quasiparticle levels, and our own scripts extrapolate them in plane waves and k-points and interpolate them onto a denser mesh of k-points."], "structure": {"cell": {"a": 4.019, "c": 29.198}, "sites": [["Mg", "3a", 0, 0, 0], ["Mg", "3a", 0, 0, 0.2217], ["Mg", "3a", 0, 0, 0.4442], ["S", "3a", 0, 0, 0.084], ["S", "3a", 0, 0, 0.306], ["S", "3a", 0, 0, 0.5282]], "relaxed_in": "r²SCAN", "starting_structure": "a calculated one from the Alexandria database"}, "values": {"band_gap_eV": 5.56, "gap_type": "direct", "valence_top_at": "Γ", "conduction_bottom_at": "Γ", "least_direct_gap_eV": 5.56, "numerical_error_eV": 0.06, "quasiparticle_weight_at_valence_top": 0.79, "quasiparticle_weight_at_conduction_bottom": 0.83, "gap_between_the_same_states_in_r²SCAN_eV": 4.15, "gap_between_the_same_states_with_bare_exchange_eV": 10.7}, "ground_state": {"method": "r²SCAN", "program": "dft", "energy_above_hull_meV_per_atom": 26, "band_gap_eV": 4.15, "magnetic_order": "none"}, "notes_on_the_results": {"notes": ["On 64 k-points, with the screening and the empty bands cut off at 100 eV, G₀W₀'s gap is an unconverged 5.33 eV. Extrapolating the mesh, from 32 and 64 points, changes that by +0.01 eV. Extrapolating the basis, by runs with harder PAW files and cutoffs of up to 260 eV on a coarser mesh, and by a remainder that is fitted to higher cutoffs in small cells, changes it by +0.21 eV. The numerical error is about ±0.06 eV, mostly from the basis.", "The remaining notes are on the crystal's structure and ground state.", "The crystal lies 26 meV per atom above another structure of this formula, a measured one (COD 9008672) in space group Fm-3m."]}, "run_times": {"this_property": ["G₀W₀@r²SCAN quasiparticle energies with their ground state, 6 runs (6 atoms): from 6 s (4 k-points, 333 bands, 100 eV screening cutoff) to 28 s (64 k-points, 333 bands, 100 eV screening cutoff) on 4 vCPUs (AMD EPYC), summing to 87 s.", "r²SCAN single point with band energies (6 atoms, 100 k-points, bands at 8 k-points): 5 s on 4 vCPUs (AMD EPYC).", "Together these used 6.1 vCPU-minutes."]}}